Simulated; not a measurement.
{"formula": "CsCu4Cl7", "space_group": "Pmn2_1", "property": "Bader charges", "method": {"name": "r²SCAN+U+rVV10 (U = 3 eV on Cu), with Bader's analysis of the density", "program": "our DFT code", "known_error": "In our tests on over 100 crystals, our DFT code's and VASP's mean charges of an element differed by 0.01 e in the median, and by about 0.3 e at most, in perchlorates, where our DFT code's match a calculation with all the electrons."}, "notes": ["A Bader charge is not an oxidation state: in a salt it's usually smaller, and in an alloy it also counts how the atoms share the space.", "Our own script averages the atoms' charges, and gives any maximum of the density on a bond between two like atoms of a non-metal or metalloid to those atoms.", "Electrons between the atoms, as in an electride, count as an atom's unless the density has a maximum there.", "The remaining notes are on the crystal's structure and ground state.", "r²SCAN+U+rVV10 can choose the wrong magnetic order, or give one to a crystal that really has none."], "caution": "The crystal's structure or ground state is in some doubt; see the notes after the results.", "values": {"mean_charges_e": {"Cs": 0.89, "Cu": 0.82, "Cl": -0.59}, "mean_basin_volumes_Å3": {"Cs": 36.3, "Cu": 13.3, "Cl": 27.8}}, "structure": {"cell": {"a": 15.736, "b": 6.02, "c": 6.002}, "sites": [["Cs", "2a", 0, 0.204, 0], ["Cu", "4b", 0.1223, 0.6523, 0.3924], ["Cu", "4b", 0.2517, 0.8234, 0.9261], ["Cl", "2a", 0, 0.804, 0.5122], ["Cl", "4b", 0.1193, 0.2985, 0.5078], ["Cl", "4b", 0.1204, 0.7159, 0.0156], ["Cl", "4b", 0.2495, 0.8058, 0.526]], "relaxed_in": "r²SCAN+U+rVV10 (U = 3 eV on Cu)", "starting_structure": "a calculated one from the Alexandria database"}, "ground_state": {"method": "r²SCAN+U+rVV10", "program": "our DFT code", "energy_above_hull_meV_per_atom": 15, "magnetic_order": "ferromagnetic", "kind_of_order_is_decided_in_this_method": false}, "notes_on_the_results": {"notes": ["The remaining notes are on the crystal's structure and ground state.", "The crystal's relaxation moved far from the starting structure.", "The magnetic order is undecided, since the lowest states are too close to rank with confidence.", "The crystal comes out as a metal with its U, which suits insulators: a U favours moments, and an order of charges or orbitals that would open a gap can be missed."]}, "run_times": {"this_property": ["Our DFT code, r²SCAN+U+rVV10 single point with Bader charges (24 atoms, 168 k-points, spin-polarised): 3.3 min on 16 vCPUs (Intel Xeon)."]}}